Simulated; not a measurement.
{"formula": "ScNiPdSn", "space_group": "Fm-3m", "property": "random alloy", "of": {"alloy": "Sc(Ni1-xPdx)2Sn", "x": 0.5}, "method": {"name": "r²SCAN on a special quasirandom cell of 64 atoms, at 0 K and without the entropy of mixing", "program": "The DFT code, and icet 4.0 for the arrangement", "known_error": "We have no test on such alloys, and in our tests on eight alloys of two metals, the mixing energy missed the measured or fitted one by 17 meV per atom on average, and by 48 in Cu–Au."}, "notes": ["Neither end member was found to have moments, and the cell was calculated without spin.", "The distances are means over each shared site's 8 nearest atoms.", "r²SCAN puts grey tin, the reference for Sn, about 0.1 eV per atom too far below white tin, the metal (against the real difference in Mehl et al., arXiv:2010.07168). So a metal's formation energy can be about 0.1 eV too high for each Sn atom, as our fit to measured intermetallics also finds, with a wide scatter. That changes its energy above the hull only where elemental Sn is a competing phase."], "structure": {"cell": {"a": 6.387}, "sites": [["Sc", "4a", 0, 0, 0], [{"Ni": 0.5, "Pd": 0.5}, "8c", 0.25, 0.25, 0.25], ["Sn", "4b", 0.5, 0.5, 0.5]], "relaxed_in": "r²SCAN", "starting_structure": "one between the relaxed ScNi2Sn and ScPd2Sn, both begun in the structure of ScNi2Sn, which is a measured one from the Crystallography Open Database"}, "values": {"mixing_energy_meV_per_atom": 20.7, "interaction_parameter_eV_per_shared_site": 0.166, "formation_energy_eV_per_atom": -0.69, "density_g_per_cm3": 8.38, "volume_Å3_per_atom": 16.29, "volume_above_vegards_law_percent": 0.6, "mean_nearest_neighbour_distances_Å": {"Sc–Ni": 2.75, "Sc–Pd": 2.78, "Ni–Sn": 2.73, "Pd–Sn": 2.8}}, "ground_state": {"method": "r²SCAN", "program": "dft", "energy_above_hull_meV_per_atom": 23}, "notes_on_the_results": {"notes": ["By a learned potential, ScPd2Sn would distort in this structure and gain 7 meV per atom. Its energy and volume leave that out, while the alloy's cell was free to distort, so the mixing energy may be too low, and the departure from Vegard's law may be the distortion's.", "The mixing energy takes the end members on the cell's own k-points, and would be 21.0 meV per atom with them on their usual meshes. In our tests on small cells of metals, the k-points left errors of up to 4 meV per atom in the mixing energy.", "The structure is the supercell's average, in ScNi2Sn's symmetry, and the atoms lie up to 0.14 Å from its sites. A learned potential took the relaxation's first steps, and DFT finished it.", "The formation energy is relative to hcp Sc (ferromagnetic in r²SCAN, unlike the real metal; the moments lower that metal by about 40 meV per Sc atom), ferromagnetic fcc Ni, fcc Pd (ferromagnetic in r²SCAN, unlike the real metal; the moments lower that metal by about 10 meV per Pd atom) and grey Sn."]}, "run_times": {"this_property": ["r²SCAN single point, 10 runs: from 5 s (4 atoms, 5×5×5 k-mesh, spin-polarised) to 11 s (8 atoms, 256 k-points, spin-polarised, light settings) on 4 vCPUs (AMD EPYC), summing to 75 s.", "r²SCAN relaxation, 2 runs (4 atoms): 7 s (9×9×9 k-mesh, 5 steps) and 13 s (15×15×15 k-mesh, 4 steps) on 4 vCPUs (AMD EPYC).", "r²SCAN single point with band energies (4 atoms, 9×9×9 k-mesh, bands at 132 k-points): 6 s on 4 vCPUs (AMD EPYC).", "r²SCAN single point with density of states (4 atoms, 13×13×13 k-mesh): 6 s on 4 vCPUs (AMD EPYC).", "r²SCAN+SOC single point with density of states (4 atoms, 13×13×13 k-mesh): 11 s on 16 vCPUs (Intel Xeon).", "The learned potential PET-MAD, first guess at the structure, which DFT may not use (4 atoms): 9 s on 4 vCPUs (AMD EPYC).", "r²SCAN single point, 7 runs: from 2 s (4 atoms, 8×8×8 k-mesh, light settings) to 7 s (8 atoms, 256 k-points, spin-polarised, light settings) on 4 vCPUs (AMD EPYC), summing to 27 s.", "r²SCAN single point, 3 runs: from 8 s (4 atoms, 1,536 k-points) to 2.0 min (64 atoms, 96 k-points) on 16 vCPUs (AMD EPYC), summing to 2.3 min.", "r²SCAN relaxation, 2 runs (4 atoms): 4 s (8×8×8 k-mesh, 5 steps) and 8 s (15×15×15 k-mesh, 4 steps) on 4 vCPUs (AMD EPYC).", "r²SCAN relaxation (64 atoms, 48 k-points, 5 steps): 4.2 min on 16 vCPUs (AMD EPYC).", "r²SCAN single point with band energies (4 atoms, 9×9×9 k-mesh, bands at 108 k-points): 4 s on 4 vCPUs (AMD EPYC).", "The learned potential PET-MAD, relaxations of the shaken end members, with the choice of their supercell (64 atoms): 69 s on 4 vCPUs (AMD EPYC).", "icet and the learned potential PET-MAD, search for a special quasirandom structure, and its relaxation to start DFT from (64 atoms): 51 s on 4 vCPUs (AMD EPYC).", "Together these used 2.1 vCPU-hours.", "Of these, the runs added for a random alloy's supercell (methods run: r²SCAN, a learned potential) used 2.1 vCPU-hours.", "A calculation may also rest on runs that weren't added for it.", "Its runs, timed or not, include those on its pure end members."]}}